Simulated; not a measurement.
{"material": "amorphous In₅₃Al₃₀Ga₁₁Si₆ oxide", "nominal_atomic_percent": {"Al": 11.86, "Ga": 4.35, "In": 20.95, "O": 60.47, "Si": 2.37}, "how_its_cells_were_made": "The learned potential PET-MAD-S 1.6 cooled 6 melts of about 102 atoms (starting temperature 3300 to 3700 K) at 73 to 80 K/ps, with its pressure corrected to DFT's, to 45% of their starting temperature, and then to 300 K in a few ps. VASP, in r²SCAN+rVV10 without spin, then relaxed each glass's atoms and volume at 0 K. Springs kept the hot anions from pairing. So fast a quench leaves more disorder than a real glass has, and the composition may really crystallise or unmix.", "cell": "Number 5 of 6. One cell's values scatter about the glass's.", "atoms_in_the_cell": {"Al": 13, "Ga": 4, "In": 21, "O": 61, "Si": 2}, "structure": {"method": "A learned potential's quench, last relaxed in r²SCAN+rVV10 by our DFT code.", "cubic_cell_side_angstrom": 10.791, "positions_angstrom": {"Al": [[2.56, 5.04, 2.78], [7.83, 4.7, 9.87], [10.7, 8.71, 5.43], [3.58, 5.32, 8.58], [4.03, 0.08, 5.0], [5.12, 8.28, 5.67], [0.4, 8.2, 2.31], [7.48, 9.17, 6.77], [10.16, 4.98, 1.83], [3.44, 8.18, 3.17], [8.05, 0.99, 1.62], [8.31, 7.34, 1.11], [6.24, 4.49, 6.93]], "Ga": [[3.74, 5.95, 5.53], [2.15, 2.96, 4.88], [7.4, 3.95, 1.71], [5.67, 2.13, 10.59]], "In": [[8.24, 9.25, 3.79], [5.99, 9.52, 1.3], [2.11, 8.11, 7.85], [8.09, 1.81, 7.57], [5.07, 5.87, 0.85], [10.33, 3.42, 9.36], [0.81, 0.23, 3.49], [4.11, 2.23, 7.63], [4.84, 10.07, 8.5], [2.82, 9.21, 0.55], [6.35, 7.22, 8.96], [0.64, 6.44, 10.3], [9.48, 3.49, 5.01], [0.64, 5.94, 4.93], [6.64, 2.31, 4.58], [7.92, 10.01, 9.67], [2.47, 3.42, 0.11], [3.7, 1.5, 2.5], [9.54, 6.7, 7.57], [0.72, 1.07, 6.76], [7.15, 5.91, 3.99]], "O": [[6.37, 3.87, 10.77], [1.47, 1.32, 1.77], [9.0, 8.85, 5.75], [5.99, 9.11, 9.99], [7.63, 7.5, 2.77], [3.13, 3.47, 3.4], [2.23, 4.81, 5.56], [4.18, 10.57, 1.35], [3.06, 6.51, 3.7], [0.55, 10.3, 5.41], [1.46, 7.66, 0.92], [6.62, 9.2, 5.2], [4.15, 9.2, 4.43], [6.09, 2.71, 7.04], [3.13, 5.16, 1.14], [5.76, 8.48, 7.35], [7.14, 5.33, 8.2], [8.93, 4.65, 3.23], [0.14, 7.67, 4.01], [5.48, 6.63, 5.05], [6.08, 5.0, 2.45], [0.4, 2.32, 4.63], [0.11, 8.27, 9.21], [9.7, 5.35, 5.94], [4.67, 6.2, 9.63], [3.47, 7.59, 6.37], [8.85, 4.37, 0.68], [0.79, 5.02, 2.96], [8.39, 1.76, 5.45], [9.71, 0.0, 9.07], [5.09, 1.19, 4.12], [0.49, 7.52, 6.59], [4.54, 7.9, 1.73], [3.32, 3.66, 9.05], [8.18, 8.99, 0.64], [2.64, 0.89, 4.25], [8.3, 3.05, 9.21], [0.57, 4.46, 0.33], [7.24, 10.58, 2.63], [2.0, 9.16, 2.73], [4.18, 0.17, 6.72], [9.96, 6.8, 1.44], [0.92, 2.03, 10.13], [3.25, 9.0, 9.34], [4.53, 5.0, 7.05], [0.82, 10.31, 10.77], [1.25, 10.27, 8.05], [4.88, 1.22, 9.23], [7.45, 2.37, 2.57], [7.03, 4.32, 5.32], [10.19, 2.5, 7.41], [9.72, 5.5, 9.22], [7.29, 6.38, 10.77], [2.37, 2.31, 6.59], [7.01, 0.85, 0.18], [4.21, 2.55, 0.85], [7.29, 10.69, 7.73], [8.16, 8.12, 8.14], [2.03, 6.15, 8.7], [10.13, 9.67, 2.74], [9.71, 1.21, 1.07]], "Si": [[0.23, 9.89, 9.25], [0.43, 1.04, 0.55]]}}, "density": {"method": "The volume that VASP's r²SCAN+rVV10 gave after the learned potential's quench.", "known_error": "It was 4% from the measured density (root mean square) in 45 oxide glasses and dense films.", "g_per_cm3": 5.38}, "thermal_conductivity": {"method": "Calculated by the harmonic theory of Allen and Feldman, in r²SCAN+rVV10 without spin, by our plane-wave PAW DFT code. That relaxed the cell's atoms again at its volume, to 0.003 eV/Å, and found its force constants by perturbation theory, at 500 eV and Γ. They were interpolated to 4×4×4 wavevectors, with the long-ranged forces of the Born charges. A mode's diffusivity sums its couplings to the others by the heat flux, and we gave that sum's delta function a Gaussian's standard deviation of 1.2 meV, which is four spacings of the lower half of the modes. The modes have Bose–Einstein statistics, and the structure is frozen at every temperature. Anharmonicity, the long free paths of sound waves, any electrons' heat and a film's interfaces are left out.", "known_error": "It usually reads low, and it failed its check on films. For about 55 bulk oxide glasses at room temperature, it gave a median 0.8 of the measured value, and 0.65 to 1.1 for eight in ten. About a quarter of those were measured as diffusivities, which we multiplied by our own heat capacities. For 19 oxide and nitride films the median was 0.8 too, but that range was 0.5 to 1.6, and it predicted the changes between one laboratory's films no better than assuming none. In–Zn and In–Ga–Zn oxides read 0.45 to 0.75, and no oxide of Hf or Zr could be checked. Other temperatures are nearly unchecked, and the cold values can be much lower still, as Si₃N₄'s was at 100 K.", "at_300_k_w_per_m_k": 0.749, "along_x_y_and_z_at_300_k_w_per_m_k": [0.743, 0.743, 0.761], "by_temperature_w_per_m_k": {"100 K": 0.399, "150 K": 0.534, "200 K": 0.631, "250 K": 0.7, "300 K": 0.749, "400 K": 0.811, "500 K": 0.846, "600 K": 0.867}}, "dielectric_response": {"method": "Perturbation theory in r²SCAN+rVV10 by our DFT code, on a shifted 2×2×2 mesh, with the ions' part from the harmonic modes at Γ. One soft mode can dominate that part in a cell.", "known_error": "These weren't themselves checked against measurements. In 356 oxide cells both constants were a median 2% above those of a method in VASP, whose static constant erred by about 25% against measured oxides. That one was 1.6 to 1.8 times too high for five of nine films with much La or Zr, and only 0.4 to 0.6 of the four highest measured constants, those of Nb₂O₅, SrTa₂O₆, LaLuO₃ and a bismuth borate.", "electronic_dielectric_constant": 3.64, "static_dielectric_constant": 13.1, "mean_born_charges_e": {"Al": 2.79, "Ga": 2.92, "In": 3.21, "O": -2.0, "Si": 3.24}}, "run_times": ["r²SCAN+rVV10 relaxation, perturbation theory with a field and Allen–Feldman sums in our DFT code (101 atoms): 542 s on 16 vCPUs (AMD EPYC)."]}